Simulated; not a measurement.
{"formula": "NaC2O3N2H3", "space_group": "P2_1/m", "property": "refractive index and optical absorption", "method": {"name": "r²SCAN by independent particles, moved to HSE06's gap, without excitons, local fields, phonons or spin–orbit coupling", "program": "dft", "known_error": "In our tests on 54 crystals with direct gaps over 1.2 eV, it missed the refractive index measured below the gap by 3% on average, while Abbe numbers were about a quarter too high, and absorption near the edge was often only half the measured."}, "notes": ["Local fields, which are strong in a molecule or a molecular ion, would lower the index most along its bonds, and can halve the birefringence, though they hardly changed a carbonate's.", "The onsets share the error of HSE06's gap. In our tests on 150 semiconductors to which it gave 1 to 4 eV, HSE06 missed the measured gap by 0.3 eV on average, and was up to about 1 eV too narrow in ionic ones.", "The remaining notes are on the crystal's structure and ground state.", "The gap in r²SCAN is typically 20 to 30% too narrow, by our tests."], "values": {"refractive_index_at_long_wavelengths": 1.82, "electronic_permittivity": 3.44, "refractive_index_at_589_nm": 1.94, "refractive_index_at_589_nm_by_polarisation": {"along b": 1.44, "perpendicular to the bc plane": 1.74, "along c": 2.62}, "birefringence_at_long_wavelengths": 0.879, "birefringence_at_589_nm": 1.18, "abbe_number": 7.5, "onset_of_direct_absorption_at_1_per_μm_eV": 3.15, "onset_above_band_gap_eV": 0.0, "onset_of_direct_absorption_at_10_per_μm_eV": 3.28, "direct_absorption_at_589_nm_per_μm": 0, "efficiency_of_an_ideal_solar_cell_0.5_μm_thick_by_direct_absorption_percent": 3.1}, "structure": {"cell": {"a": 4.983, "b": 6.316, "c": 7.29, "beta": 107.07}, "sites": [["Na", "2a", 0, 0, 0], ["C", "2e", 0.2262, 0.25, 0.44], ["C", "2e", 0.4515, 0.25, 0.6116], ["O", "2e", 0.1673, 0.25, 0.809], ["O", "2e", 0.5348, 0.25, 0.2719], ["O", "2e", 0.6276, 0.25, 0.935], ["N", "2e", 0.2541, 0.25, 0.2685], ["N", "2e", 0.4093, 0.25, 0.7826], ["H", "2e", 0.011, 0.25, 0.4447], ["H", "2e", 0.5339, 0.25, 0.1355], ["H", "2e", 0.6684, 0.25, 0.6138]], "relaxed_in": "r²SCAN", "starting_structure": "a measured one from the Crystallography Open Database"}, "ground_state": {"method": "r²SCAN", "program": "dft", "energy_above_hull_meV_per_atom": 579, "magnetic_order": "none"}, "notes_on_the_results": {"notes": ["Every transition is moved up by 0.83 eV, which makes the least direct gap 3.15 eV, as in HSE06. That is also its band gap.", "The transition across r²SCAN's least direct gap, at Γ, is allowed: its Kane energy 2|p|²/m is 1.39 eV, as a mean over polarisations.", "Some polarisation reaches 1 per μm at 3.15 eV, and at 3.57 eV all of them do, a spread of 0.42 eV. The first polarisation lies at 7° from c and the last along b, 90° apart.", "Up to 10 eV, the mean ε₂, smoothed, has peaks of 9.2 at 3.8 eV, 2.1 at 6.1 eV and 2.4 at 8.7 eV.", "The mean indices, the absorption, its onsets and the efficiency are from n and k averaged over the three principal polarisations, whose permittivities are the eigenvalues of the complex tensor. The electronic permittivity is the mean of those eigenvalues in the static limit, and so needn't be the mean index squared.", "Sunlight (AM1.5G) offers 1.2 mA/cm² above the band gap of 3.15 eV, of which a film 500 nm thick on a mirror, with no reflection at its front, absorbs 1.2. With only the radiative loss of a perfect absorber with that gap, a film's efficiency would be 3.1%.", "At photon energies where a polarisation has a negative ε₁ and an ε₂ under 0.05, it reflects light and hardly absorbs it, so its k counts as zero in the absorption, the onsets and the efficiency."]}, "run_times": {"this_property": ["HSE06 single point with band energies (22 atoms, 54 k-points, bands at 6 k-points): 20 s on 16 vCPUs (AMD EPYC).", "r²SCAN single point with independent-particle optics, 2 runs (22 atoms, 72 k-points): 15 s (1 k-point for the optics, 30 empty bands) and 4.1 min (54 empty bands) on 4 vCPUs (AMD EPYC).", "Together these used 23 vCPU-minutes."]}}